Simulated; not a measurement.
{"formula": "SrZr(PO4)2", "space_group": "P-1", "property": "Seebeck coefficient against doping and temperature", "of": {"carriers": "holes"}, "method": {"name": "Boltzmann equation at a constant relaxation time, on r²SCAN's bands with spin–orbit coupling", "program": "The DFT code and BoltzTraP2 26.3.1"}, "notes": ["BoltzTraP2 interpolated the bands from 75 k-points that symmetry leaves distinct, and misses further points near the edges by about 3 meV.", "Each mass is that of one parabolic band with as many holes and the same conductivity or Seebeck coefficient.", "The values without an axis are for grains of all orientations side by side. In so low a symmetry the axes are the conductivity's principal ones, which are found anew at each doping and temperature.", "While one sign of carrier conducts, the coefficient depends on how the relaxation time changes with energy, and not on its length. The second set of values has scattering in proportion to the density of states, which in doped crystals missed measurements by more, nearly always falling short, and sometimes had the wrong sign.", "Doping only moves the Fermi level in the static crystal's bands, which is crude at 10²¹ per cm³. Phonon drag and polarons are left out, and whether the crystal can be so doped or so heated isn't calculated.", "The remaining notes are on the crystal's structure and ground state.", "The gap in r²SCAN is typically 20 to 30% too narrow, by our tests."], "caution": "Some of these results are doubtful; see the notes after them.", "structure": {"cell": {"a": 5.143, "b": 7.753, "c": 7.911, "alpha": 92.6, "beta": 95.97, "gamma": 90.35}, "sites": [["Sr", "2i", 0.1988, 0.0241, 0.2705], ["Zr", "2i", 0.1614, 0.5268, 0.2224], ["P", "2i", 0.2847, 0.2492, 0.872], ["P", "2i", 0.2995, 0.7098, 0.6251], ["O", "2i", 0.0617, 0.6858, 0.7281], ["O", "2i", 0.0878, 0.2574, 0.7091], ["O", "2i", 0.192, 0.4175, 0.9663], ["O", "2i", 0.2387, 0.0872, 0.961], ["O", "2i", 0.2697, 0.5803, 0.4732], ["O", "2i", 0.3105, 0.8971, 0.5778], ["O", "2i", 0.4301, 0.7266, 0.1679], ["O", "2i", 0.4518, 0.3335, 0.2594]], "relaxed_in": "r²SCAN", "starting_structure": "a calculated one from the Materials Project"}, "values": {"net_doping_per_cm3": [1e+18, 1e+19, 1e+20, 1e+21], "seebeck_coefficient_microvolt_per_K": {"300 K": [685, 487, 292, 125], "600 K": [789, 591, 394, 206], "900 K": [836, 638, 440, 245]}, "seebeck_coefficient_with_scattering_by_density_of_states_microvolt_per_K": {"300 K": [617, 419, 224, 56], "600 K": [720, 522, 325, 140], "900 K": [779, 581, 383, 192]}, "seebeck_coefficient_by_axis_microvolt_per_K": {"best conducting": {"300 K": [682, 484, 292, 138], "600 K": [801, 603, 405, 216], "900 K": [843, 645, 447, 251]}, "second": {"300 K": [688, 490, 291, 101], "600 K": [763, 564, 367, 179], "900 K": [815, 616, 418, 225]}, "third": {"300 K": [694, 496, 302, 152], "600 K": [819, 620, 423, 236], "900 K": [862, 663, 465, 269]}}, "conductivity_over_relaxation_time_1e18_per_ohm_m_s": {"300 K": [0.0053, 0.053, 0.51, 3.9], "600 K": [0.0033, 0.033, 0.33, 2.9], "900 K": [0.0025, 0.025, 0.24, 2.3]}, "conductivity_over_relaxation_time_by_axis_1e18_per_ohm_m_s": {"best conducting": {"300 K": [0.0079, 0.079, 0.76, 6.2], "600 K": [0.0053, 0.053, 0.52, 4.8], "900 K": [0.0041, 0.041, 0.41, 3.8]}, "second": {"300 K": [0.0065, 0.065, 0.63, 4.5], "600 K": [0.0036, 0.036, 0.35, 2.9], "900 K": [0.0024, 0.024, 0.23, 2.1]}, "third": {"300 K": [0.0015, 0.015, 0.14, 1.1], "600 K": [0.0011, 0.011, 0.11, 1.1], "900 K": [0.00095, 0.0095, 0.094, 0.91]}}, "fermi_level_below_the_valence_band_top_eV": {"300 K": [-0.15, -0.09, -0.03, 0.05], "600 K": [-0.36, -0.24, -0.12, 0.01], "900 K": [-0.6, -0.42, -0.24, -0.06]}, "conductivity_mass_in_electron_masses": {"300 K": [5.3, 5.3, 5.5, 7.2], "600 K": [8.4, 8.5, 8.6, 9.6], "900 K": [11, 11, 12, 12]}, "seebeck_mass_in_electron_masses": {"300 K": [4.4, 4.4, 4.4, 4.8], "600 K": [4.9, 4.9, 5.0, 5.0], "900 K": [4.7, 4.8, 4.7, 4.7]}, "highest_power_factor_over_relaxation_time_1e10_W_per_m_K2_s": {"300 K": 6.4, "600 K": 12, "900 K": 14}, "doping_at_that_power_factor_per_cm3": {"300 K": 5e+20, "600 K": 1e+21, "900 K": 1e+21}, "seebeck_coefficient_at_that_power_factor_microvolt_per_K": {"300 K": 163, "600 K": 206, "900 K": 245}, "gap_of_these_bands_eV": 4.86}, "ground_state": {"method": "r²SCAN", "program": "dft", "energy_above_hull_meV_per_atom": 5, "magnetic_order": "none"}, "notes_on_the_results": {"notes": ["The holes are so heavy that they may hop rather than move in bands, which the calculation assumes.", "The bands have a gap of 4.86 eV, against a gap of 4.86 eV without spin–orbit coupling.", "Within 0.3 eV of their top, the valence bands have maxima at the zone-boundary point k = (0, 0.5, 0) (one valley), at Γ (one valley, 0.10 eV lower), at the zone-boundary point k = (0, 0.5, 0) (one valley, 0.18 eV lower), at Γ (one valley, 0.20 eV lower) and further off at other points. Here k is in the reciprocal axes of the conventional cell. Valleys with a barrier of under 15 meV between them count as one.", "The highest power factor is sought among the dopings of 10¹⁷ to 10²¹ per cm³ that give the coefficient the carriers' own sign, and leave the Fermi level within 0.5 eV of the gap. At 600 and 900 K it is still rising at one of those limits."], "on_the_method": {"known_error": "In our only tests with gaps over 1 eV in r²SCAN, on three oxides and TiCoSb, whose gaps reach 2.2 eV, it fell short of all 14 measured coefficients, typically by a third."}}, "run_times": {"this_property": ["r²SCAN+SOC single point with band energies, 2 runs (24 atoms, 36 k-points): 40 s (bands at 47 k-points) and 50 s (bands at 68 k-points) on 16 vCPUs (AMD EPYC).", "BoltzTraP2, band interpolation and Boltzmann transport (24 atoms, 17 bands, 75 irreducible k-points): 5 s on 4 vCPUs (AMD EPYC).", "BoltzTraP2, band interpolation and search for valleys (24 atoms, 17 bands, 75 irreducible k-points): 3 s on 4 vCPUs (AMD EPYC).", "Together these used 25 vCPU-minutes."]}}